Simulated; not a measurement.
{"formula": "LaNiC2", "space_group": "Amm2", "property": "relaxed structure and formation energy", "method": {"name": "r²SCAN", "program": "dft", "known_error": "On alloys and other crystals with few anions or none in our tests, it missed measured formation enthalpies by 0.05 eV per atom and volumes by 1.5% on average. Its competing phases and elements may have used any of our builds. Put on one zero, their energies agreed within 0.13 meV per atom in nine of ten, but about one magnetic run in fifty ended in another state."}, "notes": ["A learned potential took the relaxation's first steps, and DFT finished it. No distortion of lower symmetry was looked for, except any that an order of spins or orbitals brings, so the crystal may be unstable against one.", "The hull is built from a list of measured and predicted phases of these elements, in the same method. Most of those were relaxed by a learned potential and then loosely by DFT, which in a few left the potential's cell as it was.", "In our tests the cohesive energies of 22 transition metals missed by 0.4 eV per atom on average, and a compound carries its elements' errors in proportion.", "The states at the Fermi level are averaged over about 0.1 eV."], "values": {"formation_energy_eV_per_atom": -0.342, "energy_above_hull_meV_per_atom": 0, "cohesive_energy_eV_per_atom": 6.3, "band_gap_eV": 0.0, "states_at_fermi_level_per_eV_per_atom": 0.51, "unenhanced_sommerfeld_coefficient_mJ_per_K2_per_mol_of_atoms": 1.19, "density_g_per_cm3": 6.61, "volume_Å3_per_atom": 13.91, "magnetic_order": "none", "dimensions_of_bonding": 3, "is_polar": true, "nearest_neighbours_Å": {"C–C": 1.36, "Ni–C": 1.97, "La–C": 2.81}, "neighbours": {"La": "8 C (4 at 2.81 and 4 at 2.83 Å), 6 Ni (4 at 3.10 and 2 at 3.11 Å) and 4 La at 3.81 Å", "Ni": "4 C (2 at 1.97 and 2 at 2.01 Å) and 6 La (4 at 3.10 and 2 at 3.11 Å)", "C": "1 C at 1.36 Å, 2 Ni at 1.97 and 2.01 Å and 4 La (2 at 2.81 and 2 at 2.83 Å)"}, "shortest_distances_of_other_pairs_Å": {"Ni–Ni": 3.81}, "lowest_mixture_of_other_formulas": [{"formula": "La2Ni5C3", "space_group": "P4/mbm", "share_of_atoms": 0.5, "formation_energy_eV_per_atom": -0.322, "structure_is_from": "the Materials Project"}, {"formula": "LaC2", "space_group": "I4/mmm", "share_of_atoms": 0.375, "formation_energy_eV_per_atom": -0.322, "structure_is_from": "the Materials Project"}, {"formula": "LaC4", "space_group": "C2/m", "share_of_atoms": 0.125, "formation_energy_eV_per_atom": -0.221, "structure_is_from": "our own calculations"}], "energy_above_that_mixture_meV_per_atom": -33}, "measured": ["Measurements find no magnetic order, down to 0.04 K, from the magnetic penetration depth, on a single crystal (Landaeta et al., arXiv:1806.03818, 2018).", "The measured Debye temperature is 445 K, from the low-temperature heat capacity, on a polycrystal (Prathiba et al., Scientific Reports, 2016).", "The measured superconducting critical temperature is about 2.7 K, by heat capacity and magnetisation, on a single crystal (Sundar et al., arXiv:2011.02503, 2020).", "The measured Sommerfeld coefficient is 7.7 mJ/K² per mole of formula units, from 3.5 to 20 K, from the heat capacity, on a polycrystal (Chen et al., arXiv:1208.1596, 2012).", "Measured: Sommerfeld coefficient 1.93 mJ/(K² mol of atoms) (from 3.5 to 20 K, from the heat capacity, on a polycrystal).", "Measured: band gap 0 eV (CeNiC2 type, a metal, no gap)."], "structure": {"cell": {"a": 4.012, "b": 4.535, "c": 6.115}, "sites": [["La", "2a", 0, 0, 0], ["Ni", "2b", 0.5, 0, 0.389], ["C", "4e", 0.5, 0.1495, 0.6986]], "relaxed_in": "r²SCAN", "before_relaxation": {"source": "a calculated one from the Materials Project", "space_group": "Amm2", "cell": {"a": 3.997, "b": 4.539, "c": 6.119}, "sites": [["La", "2a", 0, 0, 0], ["Ni", "2b", 0.5, 0, 0.389], ["C", "4e", 0.5, 0.1496, 0.6991]]}}, "notes_on_the_results": {"notes": ["Through its 8 C, La shares faces with 2 La, edges with 4 La and 8 Ni, and corners with 8 La. Through its 4 C, Ni shares edges with 8 La, and corners with 4 Ni (Ni–C–Ni 146°).", "The formation energy is relative to double hcp La, ferromagnetic fcc Ni and graphite.", "Another structure of this formula, one built by analogy with a form of LaCoC₂, in space group Cc, lies 15 meV per atom above the crystal.", "The relaxed crystal is itself among the listed phases, one from the Materials Project, and the Materials Project or the COD lists a sample in its space group.", "No lower state came from starting with parallel or opposed spins. The first, coarse run had moments, which died in the relaxation."]}, "run_times": {"relaxation_and_ground_state": ["r²SCAN single point, 9 runs: from 5 s (4 atoms, 576 k-points, light settings) to 18 s (8 atoms, 288 k-points, spin-polarised, light settings) on 4 vCPUs (AMD EPYC), summing to 1.7 min.", "r²SCAN relaxation, 2 runs (4 atoms): 11 s (640 k-points, spin-polarised, 6 steps) and 15 s (4,032 k-points, 5 steps) on 16 vCPUs (AMD EPYC).", "r²SCAN single point with band energies (4 atoms, 800 k-points, bands at 598 k-points): 18 s on 4 vCPUs (AMD EPYC).", "Together these used 15 vCPU-minutes."]}}